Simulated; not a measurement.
{"formula": "LiCa2SiN3", "space_group": "P2_1/c", "property": "refractive index and optical absorption", "method": {"name": "r²SCAN by independent particles, moved to HSE06's gap, without excitons, local fields, phonons or spin–orbit coupling", "program": "dft", "known_error": "In our tests on 54 crystals with direct gaps over 1.2 eV, it missed the refractive index measured below the gap by 3% on average, while Abbe numbers were about a quarter too high, and absorption near the edge was often only half the measured."}, "notes": ["Coordinates of k are in the reciprocal axes of the conventional cell.", "The remaining notes are on the crystal's structure and ground state.", "The gap in r²SCAN is typically 20 to 30% too narrow, by our tests."], "structure": {"cell": {"a": 6.214, "b": 5.935, "c": 9.608, "beta": 95.21}, "sites": [["Li", "4e", 0.1698, 0.1365, 0.0861], ["Ca", "4e", 0.0863, 0.6913, 0.169], ["Ca", "4e", 0.4457, 0.1313, 0.8413], ["Si", "4e", 0.3469, 0.5989, 0.9246], ["N", "4e", 0.2362, 0.0254, 0.275], ["N", "4e", 0.2382, 0.6374, 0.4512], ["N", "4e", 0.3562, 0.069, 0.5797]], "relaxed_in": "r²SCAN", "starting_structure": "a calculated one from the Materials Cloud three-dimensional crystals database, as copied in the data set Massive Atomic Diversity"}, "values": {"refractive_index_at_long_wavelengths": 2.13, "electronic_permittivity": 4.55, "refractive_index_at_589_nm": 2.2, "refractive_index_at_589_nm_by_polarisation": {"at 14° from c": 2.19, "at 20° from a": 2.21, "along b": 2.21}, "birefringence_at_long_wavelengths": 0.017, "birefringence_at_589_nm": 0.021, "abbe_number": 22, "onset_of_direct_absorption_at_1_per_μm_eV": 4.09, "onset_above_band_gap_eV": 0.08, "onset_of_direct_absorption_at_10_per_μm_eV": 4.5, "direct_absorption_at_589_nm_per_μm": 0, "efficiency_of_an_ideal_solar_cell_0.5_μm_thick_by_direct_absorption_percent": 0.0}, "ground_state": {"method": "r²SCAN", "program": "dft", "energy_above_hull_meV_per_atom": 49, "magnetic_order": "none"}, "notes_on_the_results": {"notes": ["Every transition is moved up by 0.75 eV, which makes the least direct gap 4.08 eV, as in HSE06. The band gap in HSE06 is 4.01 eV, and without phonons nothing is absorbed between the two.", "The transition across r²SCAN's least direct gap, at a point near k = (0.27, 0, −0.34), is weak: its Kane energy 2|p|²/m is 0.29 eV, as a mean over polarisations. The first transition at that point whose mean Kane energy is 1 eV or more lies 1.56 eV higher.", "Some polarisation reaches 1 per μm at 4.08 eV, and at 4.24 eV all of them do, a spread of 0.16 eV. The first polarisation lies along b and the last at 37° from a, 90° apart.", "Up to 11 eV, the mean ε₂, smoothed, has a peak of 6.2 at 7.1 eV.", "The onsets share the error of HSE06's gap. In our tests on crystals other than halides to which it gave 4 to 6 eV, HSE06 missed 14 measured band gaps by 0.4 eV on average, nearly always too narrow, and 28 edges of absorption by as much, either way."]}, "run_times": {"this_property": ["HSE06 single point with band energies (28 atoms, 18 k-points, bands at 10 k-points): 47 s on 16 vCPUs (AMD EPYC).", "r²SCAN single point with independent-particle optics, 2 runs (28 atoms, 48 k-points): 33 s (1 k-point for the optics, 83 empty bands) and 14 min (119 empty bands) on 4 vCPUs (AMD EPYC).", "Together these used 69 vCPU-minutes."]}}